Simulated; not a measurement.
{"formula": "CaBr2·2H2O", "space_group": "C2/m", "property": "Bader charges", "method": {"name": "r²SCAN+rVV10, with Bader's analysis of the density", "program": "our DFT code", "known_error": "In our tests on over 100 crystals, our DFT code's and VASP's mean charges of an element differed by 0.01 e in the median, and by about 0.3 e at most, in perchlorates, where our DFT code's match a calculation with all the electrons."}, "notes": ["A Bader charge is not an oxidation state: in a salt it's usually smaller, and in an alloy it also counts how the atoms share the space.", "Our own script averages the atoms' charges, and gives any maximum of the density on a bond between two like atoms of a non-metal or metalloid to those atoms.", "The remaining notes are on the crystal's structure and ground state.", "The gap in r²SCAN+rVV10 is typically 20 to 30% too narrow, by our tests."], "values": {"mean_charges_e": {"Ca": 1.61, "O": -1.26, "H": 0.61, "Br": -0.76}, "mean_basin_volumes_Å3": {"Ca": 13.0, "O": 21.1, "H": 2.4, "Br": 41.4}}, "structure": {"cell": {"a": 7.867, "b": 9.093, "c": 4.161, "beta": 97.57}, "sites": [["Ca", "2a", 0, 0, 0], ["O", "4g", 0, 0.2535, 0], ["H", "8j", 0.0718, 0.3181, 0.1469], ["Br", "4i", 0.2573, 0, 0.5556]], "relaxed_in": "r²SCAN+rVV10", "starting_structure": "a calculated one, made by putting other elements into a structure from the Materials Project or the Crystallography Open Database and relaxing it with the learned potential PET-OMat"}, "ground_state": {"method": "r²SCAN+rVV10", "program": "our DFT code", "energy_above_hull_meV_per_atom": 11, "magnetic_order": "none"}, "run_times": {"this_property": ["Our DFT code, r²SCAN+rVV10 single point with Bader charges (9 atoms, 256 k-points): 24 s on 4 vCPUs (Intel Xeon)."]}}